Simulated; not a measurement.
{"material": "amorphous Mg₁O₀.₆₁N₀.₂₆ on GaN", "family": "amorphous insulators on GaN and silicon carbide", "design": {"channel": "GaN", "host": "Mg", "guest": null, "share": 0.1, "nitrogen": 0.3}, "what": "one periodic stack of amorphous Mg₁O₀.₆₁N₀.₂₆ and GaN(0001), with two interfaces", "formula": "Ga120Mg78H18N142O54", "method": "Quenched from the melt with the learned potential PET-MAD, and partly relaxed in r²SCAN with the channel's inner planes held. The barriers use this stack's line-up, HSE06 edges for the channel, and dielectric-dependent PBE0 edges for the vibrating glass. The channel is two mirrored halves, whose backs are capped with hydrogen and face each other across a gap.", "check_against_measurements": {"summary": "Barriers for holes were compared with 18 photoemission values from three groups, mostly of simple oxides on GaN. A change of insulator within one group's values was 0.63 eV off, against 1.03 eV for predicting no change, but among the metal oxides alone it was hardly better than predicting no change. Barriers for electrons failed the same check (1.6 eV off, no better than no change), and oxynitrides, the interface's own dipole and the other properties are unchecked.", "properties": {"barrier for holes": {"bar": "missed, with an error in a change of 0.63 eV, where 0.5 was allowed and predicting no change gives 1.03", "least_change_taken_as_resolved": "0.65 eV"}}, "failed": {"barrier for electrons": "an error in a change of 1.63 eV, against a bar of 0.50 and 1.60 for predicting no change"}}, "known_limit": "Against 12 measured cases on GaN and SiC, ten of this method's conduction edges were within about 0.8 eV, as often high as low. MgO's was about 3 eV too low, and that of an oxide of Al and Ti 1.5 eV too high. So a change in the barrier for electrons between insulators was no better than predicting none.", "caveats": ["By our own rule, a cell is partly crystallised if its cations' strongest Bragg peak is over half a perfect crystal's. Glassy ones have 0.15 to 0.4 of it, and some lie between.", "The hybrid's gaps of these glasses can miss those of real films by about 2 eV either way. Silica's is 9.9 eV against a measured 8.9 (Afanas'ev and Stesmans, 2000), and MgO's barriers on GaN are 2.3 eV for holes and 0.1 for electrons, against a measured 1.2 and 2.8 (Supardan and colleagues, 2019)."], "why_null": "On GaN, this method put the conduction edge about 3 eV too low for MgO, and 1.5 eV too high for an oxide of Al and Ti, so it gives no barrier for electrons for insulators like those.", "against_photoemission": "This very pair wasn't compared. In the check's MgO on GaN, the insulator's conduction edge over the channel's valence edge is 2.91 eV below one group's measured value, and the barrier for holes is 1.12 eV above one group's measured value. Nitrogen moves the valence edge, and this design may miss by another amount.", "quench_ps": 13.8, "partly_crystallised": false, "strongest_bragg_peak_of_the_cations": 0.327, "barriers_ev": {"electrons": null, "holes": 0.158}, "r2scan_gap_at_one_k_point_ev": 1.008, "largest_force_left_ev_angstrom": 0.07, "structure_from_learned_potential": {"lattice_angstrom": [[9.567, 5.524, 0.0], [-9.567, 5.524, 0.0], [0.0, 0.0, 49.062]], "sites_fractional": [["Ga", 0.9977, 0.5083, 0.5731], ["Ga", 0.1614, 0.8392, 0.5707], ["Ga", 0.9983, 0.0091, 0.5714], ["Ga", 0.1683, 0.3418, 0.5734], ["Ga", 0.3302, 0.668, 0.5713], ["Ga", 0.3292, 0.1674, 0.5728], ["Ga", 0.5009, 0.5066, 0.5727], ["Ga", 0.6659, 0.8405, 0.5727], ["Ga", 0.4947, 0.0019, 0.5714], ["Ga", 0.6638, 0.3358, 0.5711], ["Ga", 0.8324, 0.6712, 0.5707], ["Ga", 0.8342, 0.1735, 0.572], ["N", 0.1649, 0.672, 0.5588], ["N", 0.3309, 0.0043, 0.5583], ["N", 0.1668, 0.174, 0.5593], ["N", 0.3342, 0.5035, 0.559], ["N", 0.4985, 0.8364, 0.5591], ["N", 0.4958, 0.3367, 0.5595], ["N", 0.6646, 0.6729, 0.5592], ["N", 0.8301, 0.0049, 0.5587], ["N", 0.6642, 0.1682, 0.559], ["N", 0.8305, 0.5029, 0.5584], ["N", 0.9963, 0.8403, 0.5581], ["N", 0.0014, 0.341, 0.5598], ["Ga", 0.1662, 0.6669, 0.519], ["Ga", 0.3332, 0.0008, 0.5187], ["Ga", 0.1671, 0.168, 0.5193], ["Ga", 0.3334, 0.4999, 0.5191], ["Ga", 0.5001, 0.8336, 0.5191], ["Ga", 0.4991, 0.3337, 0.5193], ["Ga", 0.666, 0.6674, 0.5191], ["Ga", 0.8327, 0.0004, 0.519], ["Ga", 0.6666, 0.1667, 0.519], ["Ga", 0.8334, 0.5002, 0.5188], ["Ga", 0.9995, 0.8343, 0.5186], ["Ga", 0.0007, 0.3346, 0.5196], ["N", 0.0, 0.5, 0.5059], ["N", 0.1667, 0.8333, 0.5059], ["N", 0.0, 0.0, 0.5059], ["N", 0.1667, 0.3333, 0.5059], ["N", 0.3333, 0.6667, 0.5059], ["N", 0.3333, 0.1667, 0.5059], ["N", 0.5, 0.5, 0.5059], ["N", 0.6667, 0.8333, 0.5059], ["N", 0.5, 0.0, 0.5059], ["N", 0.6667, 0.3333, 0.5059], ["N", 0.8333, 0.6667, 0.5059], ["N", 0.8333, 0.1667, 0.5059], ["Ga", 0.0, 0.5, 0.466], ["Ga", 0.1667, 0.8333, 0.466], ["Ga", 0.0, 0.0, 0.466], ["Ga", 0.1667, 0.3333, 0.466], ["Ga", 0.3333, 0.6667, 0.466], ["Ga", 0.3333, 0.1667, 0.466], ["Ga", 0.5, 0.5, 0.466], ["Ga", 0.6667, 0.8333, 0.466], ["Ga", 0.5, 0.0, 0.466], ["Ga", 0.6667, 0.3333, 0.466], ["Ga", 0.8333, 0.6667, 0.466], ["Ga", 0.8333, 0.1667, 0.466], ["N", 0.1667, 0.6667, 0.453], ["N", 0.3333, 1.0, 0.453], ["N", 0.1667, 0.1667, 0.453], ["N", 0.3333, 0.5, 0.453], ["N", 0.5, 0.8333, 0.453], ["N", 0.5, 0.3333, 0.453], ["N", 0.6667, 0.6667, 0.453], ["N", 0.8333, 1.0, 0.453], ["N", 0.6667, 0.1667, 0.453], ["N", 0.8333, 0.5, 0.453], ["N", 0.0, 0.8333, 0.453], ["N", 1.0, 0.3333, 0.453], ["Ga", 0.1667, 0.6667, 0.4131], ["Ga", 0.3333, 1.0, 0.4131], ["Ga", 0.1667, 0.1667, 0.4131], ["Ga", 0.3333, 0.5, 0.4131], ["Ga", 0.5, 0.8333, 0.4131], ["Ga", 0.5, 0.3333, 0.4131], ["Ga", 0.6667, 0.6667, 0.4131], ["Ga", 0.8333, 1.0, 0.4131], ["Ga", 0.6667, 0.1667, 0.4131], ["Ga", 0.8333, 0.5, 0.4131], ["Ga", 0.0, 0.8333, 0.4131], ["Ga", 1.0, 0.3333, 0.4131], ["N", 0.0, 0.5, 0.4], ["N", 0.1667, 0.8333, 0.4], ["N", 0.0, 0.0, 0.4], ["N", 0.1667, 0.3333, 0.4], ["N", 0.3333, 0.6667, 0.4], ["N", 0.3333, 0.1667, 0.4], ["N", 0.5, 0.5, 0.4], ["N", 0.6667, 0.8333, 0.4], ["N", 0.5, 0.0, 0.4], ["N", 0.6667, 0.3333, 0.4], ["N", 0.8333, 0.6667, 0.4], ["N", 0.8333, 0.1667, 0.4], ["Ga", 0.0, 0.5, 0.3601], ["Ga", 0.1667, 0.8333, 0.3601], ["Ga", 0.0, 0.0, 0.3601], ["Ga", 0.1667, 0.3333, 0.3601], ["Ga", 0.3333, 0.6667, 0.3601], ["Ga", 0.3333, 0.1667, 0.3601], ["Ga", 0.5, 0.5, 0.3601], ["Ga", 0.6667, 0.8333, 0.3601], ["Ga", 0.5, 0.0, 0.3601], ["Ga", 0.6667, 0.3333, 0.3601], ["Ga", 0.8333, 0.6667, 0.3601], ["Ga", 0.8333, 0.1667, 0.3601], ["N", 0.1667, 0.6667, 0.3471], ["N", 0.3333, 1.0, 0.3471], ["N", 0.1667, 0.1667, 0.3471], ["N", 0.3333, 0.5, 0.3471], ["N", 0.5, 0.8333, 0.3471], ["N", 0.5, 0.3333, 0.3471], ["N", 0.6667, 0.6667, 0.3471], ["N", 0.8333, 1.0, 0.3471], ["N", 0.6667, 0.1667, 0.3471], ["N", 0.8333, 0.5, 0.3471], ["N", 0.0, 0.8333, 0.3471], ["N", 1.0, 0.3333, 0.3471], ["H", 0.3333, 1.0, 0.3263], ["H", 0.1667, 0.1667, 0.3263], ["H", 0.3333, 0.5, 0.3263], ["H", 0.5, 0.8333, 0.3263], ["H", 0.6667, 0.6667, 0.3263], ["H", 0.6667, 0.1667, 0.3263], ["H", 0.8333, 0.5, 0.3263], ["H", 0.0, 0.8333, 0.3263], ["H", 1.0, 0.3333, 0.3263], ["Ga", 0.0055, 0.4994, 0.9989], ["Ga", 0.1688, 0.8338, 0.0014], ["Ga", 0.0084, 0.0019, 0.0003], ["Ga", 0.1748, 0.3331, 0.996], ["Ga", 0.3341, 0.6708, 0.9966], ["Ga", 0.3451, 0.1741, 0.0001], ["Ga", 0.506, 0.5044, 0.9983], ["Ga", 0.6695, 0.8341, 0.9996], ["Ga", 0.5054, 0.9993, 0.9981], ["Ga", 0.6768, 0.3408, 0.9991], ["Ga", 0.8359, 0.6684, 0.0006], ["Ga", 0.8398, 0.1693, 0.0063], ["N", 0.1701, 0.6679, 0.0135], ["N", 0.3416, 0.0039, 0.0122], ["N", 0.1749, 0.1689, 0.0127], ["N", 0.3374, 0.5025, 0.0114], ["N", 0.504, 0.8359, 0.0124], ["N", 0.5095, 0.3399, 0.0126], ["N", 0.669, 0.6689, 0.0131], ["N", 0.8385, 0.0006, 0.0129], ["N", 0.6703, 0.1684, 0.012], ["N", 0.8389, 0.5028, 0.0136], ["N", 0.0022, 0.8346, 0.0139], ["N", 0.0087, 0.3324, 0.0134], ["Ga", 0.1677, 0.6666, 0.0527], ["Ga", 0.3345, 0.0006, 0.0525], ["Ga", 0.168, 0.168, 0.0524], ["Ga", 0.3338, 0.5007, 0.0514], ["Ga", 0.4994, 0.8328, 0.0522], ["Ga", 0.5013, 0.335, 0.0525], ["Ga", 0.6663, 0.6661, 0.0528], ["Ga", 0.8337, 0.9982, 0.0535], ["Ga", 0.6651, 0.1667, 0.0532], ["Ga", 0.8345, 0.5005, 0.0528], ["Ga", 0.0002, 0.8331, 0.0533], ["Ga", 0.0037, 0.3356, 0.0533], ["N", 0.0, 0.5, 0.066], ["N", 0.1667, 0.8333, 0.066], ["N", 0.0, 0.0, 0.066], ["N", 0.1667, 0.3333, 0.066], ["N", 0.3333, 0.6667, 0.066], ["N", 0.3333, 0.1667, 0.066], ["N", 0.5, 0.5, 0.066], ["N", 0.6667, 0.8333, 0.066], ["N", 0.5, 0.0, 0.066], ["N", 0.6667, 0.3333, 0.066], ["N", 0.8333, 0.6667, 0.066], ["N", 0.8333, 0.1667, 0.066], ["Ga", 0.0, 0.5, 0.1059], ["Ga", 0.1667, 0.8333, 0.1059], ["Ga", 0.0, 0.0, 0.1059], ["Ga", 0.1667, 0.3333, 0.1059], ["Ga", 0.3333, 0.6667, 0.1059], ["Ga", 0.3333, 0.1667, 0.1059], ["Ga", 0.5, 0.5, 0.1059], ["Ga", 0.6667, 0.8333, 0.1059], ["Ga", 0.5, 0.0, 0.1059], ["Ga", 0.6667, 0.3333, 0.1059], ["Ga", 0.8333, 0.6667, 0.1059], ["Ga", 0.8333, 0.1667, 0.1059], ["N", 0.1667, 0.6667, 0.1189], ["N", 0.3333, 1.0, 0.1189], ["N", 0.1667, 0.1667, 0.1189], ["N", 0.3333, 0.5, 0.1189], ["N", 0.5, 0.8333, 0.1189], ["N", 0.5, 0.3333, 0.1189], ["N", 0.6667, 0.6667, 0.1189], ["N", 0.8333, 1.0, 0.1189], ["N", 0.6667, 0.1667, 0.1189], ["N", 0.8333, 0.5, 0.1189], ["N", 0.0, 0.8333, 0.1189], ["N", 1.0, 0.3333, 0.1189], ["Ga", 0.1667, 0.6667, 0.1588], ["Ga", 0.3333, 1.0, 0.1588], ["Ga", 0.1667, 0.1667, 0.1588], ["Ga", 0.3333, 0.5, 0.1588], ["Ga", 0.5, 0.8333, 0.1588], ["Ga", 0.5, 0.3333, 0.1588], ["Ga", 0.6667, 0.6667, 0.1588], ["Ga", 0.8333, 1.0, 0.1588], ["Ga", 0.6667, 0.1667, 0.1588], ["Ga", 0.8333, 0.5, 0.1588], ["Ga", 0.0, 0.8333, 0.1588], ["Ga", 1.0, 0.3333, 0.1588], ["N", 0.0, 0.5, 0.1719], ["N", 0.1667, 0.8333, 0.1719], ["N", 0.0, 0.0, 0.1719], ["N", 0.1667, 0.3333, 0.1719], ["N", 0.3333, 0.6667, 0.1719], ["N", 0.3333, 0.1667, 0.1719], ["N", 0.5, 0.5, 0.1719], ["N", 0.6667, 0.8333, 0.1719], ["N", 0.5, 0.0, 0.1719], ["N", 0.6667, 0.3333, 0.1719], ["N", 0.8333, 0.6667, 0.1719], ["N", 0.8333, 0.1667, 0.1719], ["Ga", 0.0, 0.5, 0.2117], ["Ga", 0.1667, 0.8333, 0.2117], ["Ga", 0.0, 0.0, 0.2117], ["Ga", 0.1667, 0.3333, 0.2117], ["Ga", 0.3333, 0.6667, 0.2117], ["Ga", 0.3333, 0.1667, 0.2117], ["Ga", 0.5, 0.5, 0.2117], ["Ga", 0.6667, 0.8333, 0.2117], ["Ga", 0.5, 0.0, 0.2117], ["Ga", 0.6667, 0.3333, 0.2117], ["Ga", 0.8333, 0.6667, 0.2117], ["Ga", 0.8333, 0.1667, 0.2117], ["N", 0.1667, 0.6667, 0.2248], ["N", 0.3333, 1.0, 0.2248], ["N", 0.1667, 0.1667, 0.2248], ["N", 0.3333, 0.5, 0.2248], ["N", 0.5, 0.8333, 0.2248], ["N", 0.5, 0.3333, 0.2248], ["N", 0.6667, 0.6667, 0.2248], ["N", 0.8333, 1.0, 0.2248], ["N", 0.6667, 0.1667, 0.2248], ["N", 0.8333, 0.5, 0.2248], ["N", 0.0, 0.8333, 0.2248], ["N", 1.0, 0.3333, 0.2248], ["H", 0.3333, 1.0, 0.2456], ["H", 0.1667, 0.1667, 0.2456], ["H", 0.3333, 0.5, 0.2456], ["H", 0.5, 0.8333, 0.2456], ["H", 0.6667, 0.6667, 0.2456], ["H", 0.6667, 0.1667, 0.2456], ["H", 0.8333, 0.5, 0.2456], ["H", 0.0, 0.8333, 0.2456], ["H", 1.0, 0.3333, 0.2456], ["N", 0.8917, 0.9493, 0.7188], ["Mg", 0.2528, 0.5947, 0.8513], ["Mg", 0.6398, 0.1424, 0.6898], ["N", 0.8614, 0.8501, 0.9143], ["Mg", 0.0394, 0.7097, 0.8407], ["O", 0.4768, 0.722, 0.6648], ["N", 0.0126, 0.674, 0.917], ["Mg", 0.1484, 0.4358, 0.7832], ["O", 0.9384, 0.2223, 0.8195], ["Mg", 0.6597, 0.0269, 0.6257], ["O", 0.7625, 0.2482, 0.8655], ["Mg", 0.5712, 0.9445, 0.7947], ["Mg", 0.1507, 0.5314, 0.633], ["Mg", 0.0057, 0.3237, 0.9463], ["Mg", 0.9518, 0.38, 0.842], ["Mg", 0.1328, 0.9949, 0.6285], ["Mg", 0.496, 0.6834, 0.6276], ["O", 0.4239, 0.3069, 0.6596], ["N", 0.6961, 0.033, 0.7598], ["Mg", 0.0458, 0.5592, 0.8891], ["Mg", 0.8226, 0.3381, 0.6297], ["Mg", 0.7081, 0.7636, 0.7226], ["Mg", 0.4647, 0.5901, 0.6936], ["O", 0.5658, 0.2308, 0.9121], ["O", 0.2336, 0.0181, 0.9153], ["Mg", 0.9534, 0.3936, 0.7399], ["Mg", 0.0056, 0.6962, 0.6315], ["N", 0.8526, 0.2609, 0.7077], ["Mg", 0.8901, 0.4315, 0.683], ["Mg", 0.2654, 0.2659, 0.6846], ["O", 0.1245, 0.5736, 0.7523], ["Mg", 0.5944, 0.4034, 0.6807], ["O", 0.3656, 0.1834, 0.9616], ["O", 0.2326, 0.1547, 0.7194], ["Mg", 0.3403, 0.5106, 0.949], ["O", 0.5975, 0.3603, 0.8319], ["Mg", 0.011, 0.2039, 0.6284], ["Mg", 0.2659, 0.721, 0.7988], ["N", 0.8944, 0.6701, 0.81], ["O", 0.3964, 0.0662, 0.857], ["Mg", 0.8484, 0.6759, 0.8944], ["O", 0.2267, 0.8878, 0.8109], ["Mg", 0.873, 0.8606, 0.8315], ["O", 0.8736, 0.545, 0.8661], ["O", 0.5602, 0.5623, 0.8046], ["Mg", 0.6803, 0.6849, 0.9405], ["Mg", 0.9489, 0.5352, 0.791], ["O", 0.5147, 0.5092, 0.9593], ["Mg", 0.2865, 0.564, 0.7342], ["Mg", 0.6823, 0.5069, 0.6245], ["Mg", 0.5565, 0.7043, 0.83], ["Mg", 0.0864, 0.7051, 0.7327], ["Mg", 0.7435, 0.5574, 0.8395], ["Mg", 0.6102, 0.2739, 0.7939], ["O", 0.993, 0.0244, 0.6091], ["O", 0.3995, 0.8446, 0.7727], ["Mg", 0.7918, 0.9135, 0.7755], ["N", 0.0798, 0.4019, 0.8743], ["O", 0.8425, 0.0262, 0.8697], ["Mg", 0.9836, 0.9842, 0.885], ["O", 0.6867, 0.346, 0.9612], ["O", 0.7059, 0.8925, 0.8149], ["O", 0.9251, 0.583, 0.7105], ["Mg", 0.6687, 0.1775, 0.9408], ["O", 0.4116, 0.7657, 0.8292], ["N", 0.3347, 0.6812, 0.9584], ["O", 0.0125, 0.9996, 0.9625], ["O", 0.0829, 0.1694, 0.6636], ["Mg", 0.729, 0.4801, 0.7282], ["Mg", 0.8496, 0.99, 0.9425], ["N", 0.4501, 0.9778, 0.7072], ["Mg", 0.5009, 0.1739, 0.6291], ["Mg", 0.7163, 0.3784, 0.8886], ["O", 0.694, 0.6989, 0.8587], ["O", 0.6686, 0.8512, 0.6121], ["Mg", 0.2209, 0.0476, 0.8349], ["O", 0.9706, 0.9656, 0.7946], ["Mg", 0.8474, 0.6707, 0.6818], ["O", 0.1824, 0.3557, 0.6118], ["O", 0.8292, 0.6701, 0.963], ["O", 0.8362, 0.1784, 0.61], ["N", 0.2474, 0.2369, 0.8198], ["Mg", 0.7734, 0.0756, 0.8373], ["O", 0.5115, 0.005, 0.9586], ["Mg", 0.5329, 0.5742, 0.8855], ["O", 0.5473, 0.7199, 0.911], ["Mg", 0.5137, 0.8261, 0.9436], ["O", 0.196, 0.7316, 0.8673], ["O", 0.6566, 0.334, 0.6087], ["O", 0.7804, 0.4881, 0.6577], ["O", 0.5095, 0.5162, 0.6119], ["O", 0.6442, 0.1259, 0.8136], ["Mg", 0.9714, 0.9835, 0.681], ["O", 0.3215, 0.1591, 0.6114], ["N", 0.6527, 0.5836, 0.7014], ["N", 0.1046, 0.5424, 0.8153], ["Mg", 0.397, 0.1202, 0.8938], ["Mg", 0.8598, 0.1084, 0.7315], ["N", 0.4523, 0.1787, 0.7659], ["O", 0.48, 0.9943, 0.6097], ["Mg", 0.8309, 0.2033, 0.7848], ["O", 0.3866, 0.5055, 0.8556], ["Mg", 0.151, 0.6677, 0.9479], ["N", 0.0, 0.4844, 0.9619], ["Mg", 0.0566, 0.1653, 0.7988], ["O", 0.8302, 0.6763, 0.6082], ["O", 0.1294, 0.8698, 0.7544], ["N", 0.9658, 0.8383, 0.6556], ["Mg", 0.1881, 0.2984, 0.7363], ["Mg", 0.1831, 0.3267, 0.8509], ["O", 0.3285, 0.6669, 0.609], ["Mg", 0.3447, 0.3387, 0.626], ["Mg", 0.0706, 0.9887, 0.7355], ["Mg", 0.8872, 0.21, 0.8898], ["Mg", 0.1375, 0.845, 0.8915], ["Mg", 0.7329, 0.6037, 0.7857], ["Mg", 0.5102, 0.8923, 0.7381], ["Mg", 0.8597, 0.5243, 0.9475], ["Mg", 0.8422, 0.8443, 0.6247], ["Mg", 0.9949, 0.826, 0.9435], ["Mg", 0.0429, 0.3076, 0.6848], ["N", 0.1792, 0.3223, 0.9574], ["N", 0.0497, 0.8983, 0.8575], ["Mg", 0.3342, 0.0012, 0.9494], ["Mg", 0.6511, 0.2004, 0.7437], ["Mg", 0.3242, 0.9728, 0.7735], ["N", 0.7848, 0.3919, 0.7671], ["O", 0.9898, 0.3796, 0.654], ["O", 0.6492, 0.1623, 0.6508], ["Mg", 0.3068, 0.8233, 0.6218], ["Mg", 0.4031, 0.1344, 0.7223], ["Mg", 0.1858, 0.1525, 0.9476], ["Mg", 0.3703, 0.8076, 0.6795], ["N", 0.3181, 0.4428, 0.7644], ["Mg", 0.34, 0.8804, 0.8445], ["N", 0.0118, 0.2517, 0.7618], ["Mg", 0.3539, 0.2878, 0.7787], ["Mg", 0.7133, 0.8496, 0.8895], ["O", 0.6015, 0.2869, 0.7108], ["O", 0.167, 0.8434, 0.9638], ["O", 0.2019, 0.7188, 0.6537], ["O", 0.6805, 0.8441, 0.9621], ["Mg", 0.5374, 0.3551, 0.9418], ["Mg", 0.5902, 0.1904, 0.8455], ["Mg", 0.4412, 0.4037, 0.829], ["N", 0.2438, 0.4271, 0.7016], ["Mg", 0.0446, 0.8428, 0.7907], ["O", 0.4881, 0.7065, 0.7292], ["O", 0.1565, 0.8501, 0.6082], ["N", 0.8351, 0.1588, 0.9297], ["Mg", 0.5072, 0.6099, 0.7658], ["O", 0.9914, 0.5232, 0.6104], ["O", 0.6545, 0.5116, 0.9067], ["O", 0.7119, 0.7215, 0.761]]}, "structure_after_r2scan": {"lattice_angstrom": [[9.567, 5.524, 0.0], [-9.567, 5.524, 0.0], [0.0, 0.0, 49.062]], "sites_fractional": [["Ga", 0.9964, 0.5036, 0.5732], ["Ga", 0.1604, 0.8353, 0.571], ["Ga", 0.9964, 0.004, 0.5715], ["Ga", 0.1675, 0.3375, 0.5734], ["Ga", 0.3294, 0.6642, 0.5712], ["Ga", 0.3272, 0.1625, 0.5726], ["Ga", 0.4997, 0.5016, 0.5727], ["Ga", 0.6646, 0.836, 0.5729], ["Ga", 0.4931, 0.9979, 0.5715], ["Ga", 0.6623, 0.3309, 0.5711], ["Ga", 0.831, 0.6662, 0.5708], ["Ga", 0.8327, 0.1689, 0.5719], ["N", 0.1638, 0.6684, 0.5589], ["N", 0.3296, 0.0001, 0.5583], ["N", 0.1648, 0.1696, 0.5592], ["N", 0.3334, 0.4998, 0.559], ["N", 0.4977, 0.833, 0.5591], ["N", 0.4946, 0.3324, 0.5595], ["N", 0.6634, 0.6688, 0.5593], ["N", 0.8288, 0.0008, 0.5587], ["N", 0.6629, 0.1641, 0.559], ["N", 0.8294, 0.4985, 0.5584], ["N", 0.9954, 0.836, 0.5583], ["N", 0.0005, 0.337, 0.5598], ["Ga", 0.166, 0.6666, 0.5192], ["Ga", 0.333, 0.0003, 0.5188], ["Ga", 0.1667, 0.1675, 0.5194], ["Ga", 0.3333, 0.4995, 0.5192], ["Ga", 0.5001, 0.8334, 0.5192], ["Ga", 0.499, 0.3333, 0.5194], ["Ga", 0.6659, 0.6671, 0.5192], ["Ga", 0.8325, 0.9999, 0.519], ["Ga", 0.6663, 0.1662, 0.5191], ["Ga", 0.8333, 0.4997, 0.5189], ["Ga", 0.9995, 0.8339, 0.5188], ["Ga", 0.0006, 0.3342, 0.5196], ["N", 0.0, 0.5, 0.5059], ["N", 0.1667, 0.8333, 0.5059], ["N", 0.0, 0.0, 0.5059], ["N", 0.1667, 0.3333, 0.5059], ["N", 0.3333, 0.6667, 0.5059], ["N", 0.3333, 0.1667, 0.5059], ["N", 0.5, 0.5, 0.5059], ["N", 0.6667, 0.8333, 0.5059], ["N", 0.5, 0.0, 0.5059], ["N", 0.6667, 0.3333, 0.5059], ["N", 0.8333, 0.6667, 0.5059], ["N", 0.8333, 0.1667, 0.5059], ["Ga", 0.0, 0.5, 0.466], ["Ga", 0.1667, 0.8333, 0.466], ["Ga", 0.0, 0.0, 0.466], ["Ga", 0.1667, 0.3333, 0.466], ["Ga", 0.3333, 0.6667, 0.466], ["Ga", 0.3333, 0.1667, 0.466], ["Ga", 0.5, 0.5, 0.466], ["Ga", 0.6667, 0.8333, 0.466], ["Ga", 0.5, 0.0, 0.466], ["Ga", 0.6667, 0.3333, 0.466], ["Ga", 0.8333, 0.6667, 0.466], ["Ga", 0.8333, 0.1667, 0.466], ["N", 0.1667, 0.6667, 0.453], ["N", 0.3333, 1.0, 0.453], ["N", 0.1667, 0.1667, 0.453], ["N", 0.3333, 0.5, 0.453], ["N", 0.5, 0.8333, 0.453], ["N", 0.5, 0.3333, 0.453], ["N", 0.6667, 0.6667, 0.453], ["N", 0.8333, 1.0, 0.453], ["N", 0.6667, 0.1667, 0.453], ["N", 0.8333, 0.5, 0.453], ["N", 0.0, 0.8333, 0.453], ["N", 1.0, 0.3333, 0.453], ["Ga", 0.1667, 0.6667, 0.4131], ["Ga", 0.3333, 1.0, 0.4131], ["Ga", 0.1667, 0.1667, 0.4131], ["Ga", 0.3333, 0.5, 0.4131], ["Ga", 0.5, 0.8333, 0.4131], ["Ga", 0.5, 0.3333, 0.4131], ["Ga", 0.6667, 0.6667, 0.4131], ["Ga", 0.8333, 1.0, 0.4131], ["Ga", 0.6667, 0.1667, 0.4131], ["Ga", 0.8333, 0.5, 0.4131], ["Ga", 0.0, 0.8333, 0.4131], ["Ga", 1.0, 0.3333, 0.4131], ["N", 0.0, 0.5, 0.4], ["N", 0.1667, 0.8333, 0.4], ["N", 0.0, 0.0, 0.4], ["N", 0.1667, 0.3333, 0.4], ["N", 0.3333, 0.6667, 0.4], ["N", 0.3333, 0.1667, 0.4], ["N", 0.5, 0.5, 0.4], ["N", 0.6667, 0.8333, 0.4], ["N", 0.5, 0.0, 0.4], ["N", 0.6667, 0.3333, 0.4], ["N", 0.8333, 0.6667, 0.4], ["N", 0.8333, 0.1667, 0.4], ["Ga", 0.0, 0.5, 0.3601], ["Ga", 0.1667, 0.8333, 0.3601], ["Ga", 0.0, 0.0, 0.3601], ["Ga", 0.1667, 0.3333, 0.3601], ["Ga", 0.3333, 0.6667, 0.3601], ["Ga", 0.3333, 0.1667, 0.3601], ["Ga", 0.5, 0.5, 0.3601], ["Ga", 0.6667, 0.8333, 0.3601], ["Ga", 0.5, 0.0, 0.3601], ["Ga", 0.6667, 0.3333, 0.3601], ["Ga", 0.8333, 0.6667, 0.3601], ["Ga", 0.8333, 0.1667, 0.3601], ["N", 0.1667, 0.6667, 0.3471], ["N", 0.3333, 1.0, 0.3471], ["N", 0.1667, 0.1667, 0.3471], ["N", 0.3333, 0.5, 0.3471], ["N", 0.5, 0.8333, 0.3471], ["N", 0.5, 0.3333, 0.3471], ["N", 0.6667, 0.6667, 0.3471], ["N", 0.8333, 1.0, 0.3471], ["N", 0.6667, 0.1667, 0.3471], ["N", 0.8333, 0.5, 0.3471], ["N", 0.0, 0.8333, 0.3471], ["N", 1.0, 0.3333, 0.3471], ["H", 0.3333, 1.0, 0.3263], ["H", 0.1667, 0.1667, 0.3263], ["H", 0.3333, 0.5, 0.3263], ["H", 0.5, 0.8333, 0.3263], ["H", 0.6667, 0.6667, 0.3263], ["H", 0.6667, 0.1667, 0.3263], ["H", 0.8333, 0.5, 0.3263], ["H", 0.0, 0.8333, 0.3263], ["H", 1.0, 0.3333, 0.3263], ["Ga", 0.003, 0.495, 0.9991], ["Ga", 0.1657, 0.8296, 0.0016], ["Ga", 0.0055, 0.9981, 0.0004], ["Ga", 0.172, 0.3298, 0.9962], ["Ga", 0.3314, 0.6673, 0.9969], ["Ga", 0.3428, 0.1708, 0.0002], ["Ga", 0.5041, 0.501, 0.9986], ["Ga", 0.6672, 0.8307, 0.0], ["Ga", 0.5029, 0.9955, 0.9983], ["Ga", 0.6747, 0.3372, 0.999], ["Ga", 0.8339, 0.6647, 0.0009], ["Ga", 0.8384, 0.1674, 0.0059], ["N", 0.1678, 0.6648, 0.0136], ["N", 0.339, 0.0004, 0.0122], ["N", 0.1727, 0.1655, 0.0126], ["N", 0.3358, 0.4994, 0.0115], ["N", 0.5021, 0.8329, 0.0126], ["N", 0.5076, 0.3366, 0.0126], ["N", 0.6674, 0.6659, 0.0132], ["N", 0.8365, 0.9983, 0.0128], ["N", 0.6682, 0.1653, 0.0119], ["N", 0.8365, 0.4992, 0.0136], ["N", 0.0, 0.8316, 0.014], ["N", 0.0074, 0.3296, 0.0137], ["Ga", 0.1673, 0.666, 0.0527], ["Ga", 0.3341, 0.0002, 0.0525], ["Ga", 0.1678, 0.1678, 0.0524], ["Ga", 0.3335, 0.5002, 0.0515], ["Ga", 0.499, 0.8325, 0.0522], ["Ga", 0.5011, 0.3347, 0.0525], ["Ga", 0.6661, 0.6658, 0.0528], ["Ga", 0.8336, 0.9983, 0.0534], ["Ga", 0.665, 0.1665, 0.053], ["Ga", 0.8341, 0.5001, 0.0528], ["Ga", 0.9998, 0.8327, 0.0533], ["Ga", 0.0033, 0.335, 0.0533], ["N", 0.0, 0.5, 0.066], ["N", 0.1667, 0.8333, 0.066], ["N", 0.0, 0.0, 0.066], ["N", 0.1667, 0.3333, 0.066], ["N", 0.3333, 0.6667, 0.066], ["N", 0.3333, 0.1667, 0.066], ["N", 0.5, 0.5, 0.066], ["N", 0.6667, 0.8333, 0.066], ["N", 0.5, 0.0, 0.066], ["N", 0.6667, 0.3333, 0.066], ["N", 0.8333, 0.6667, 0.066], ["N", 0.8333, 0.1667, 0.066], ["Ga", 0.0, 0.5, 0.1059], ["Ga", 0.1667, 0.8333, 0.1059], ["Ga", 0.0, 0.0, 0.1059], ["Ga", 0.1667, 0.3333, 0.1059], ["Ga", 0.3333, 0.6667, 0.1059], ["Ga", 0.3333, 0.1667, 0.1059], ["Ga", 0.5, 0.5, 0.1059], ["Ga", 0.6667, 0.8333, 0.1059], ["Ga", 0.5, 0.0, 0.1059], ["Ga", 0.6667, 0.3333, 0.1059], ["Ga", 0.8333, 0.6667, 0.1059], ["Ga", 0.8333, 0.1667, 0.1059], ["N", 0.1667, 0.6667, 0.1189], ["N", 0.3333, 1.0, 0.1189], ["N", 0.1667, 0.1667, 0.1189], ["N", 0.3333, 0.5, 0.1189], ["N", 0.5, 0.8333, 0.1189], ["N", 0.5, 0.3333, 0.1189], ["N", 0.6667, 0.6667, 0.1189], ["N", 0.8333, 1.0, 0.1189], ["N", 0.6667, 0.1667, 0.1189], ["N", 0.8333, 0.5, 0.1189], ["N", 0.0, 0.8333, 0.1189], ["N", 1.0, 0.3333, 0.1189], ["Ga", 0.1667, 0.6667, 0.1588], ["Ga", 0.3333, 1.0, 0.1588], ["Ga", 0.1667, 0.1667, 0.1588], ["Ga", 0.3333, 0.5, 0.1588], ["Ga", 0.5, 0.8333, 0.1588], ["Ga", 0.5, 0.3333, 0.1588], ["Ga", 0.6667, 0.6667, 0.1588], ["Ga", 0.8333, 1.0, 0.1588], ["Ga", 0.6667, 0.1667, 0.1588], ["Ga", 0.8333, 0.5, 0.1588], ["Ga", 0.0, 0.8333, 0.1588], ["Ga", 1.0, 0.3333, 0.1588], ["N", 0.0, 0.5, 0.1719], ["N", 0.1667, 0.8333, 0.1719], ["N", 0.0, 0.0, 0.1719], ["N", 0.1667, 0.3333, 0.1719], ["N", 0.3333, 0.6667, 0.1719], ["N", 0.3333, 0.1667, 0.1719], ["N", 0.5, 0.5, 0.1719], ["N", 0.6667, 0.8333, 0.1719], ["N", 0.5, 0.0, 0.1719], ["N", 0.6667, 0.3333, 0.1719], ["N", 0.8333, 0.6667, 0.1719], ["N", 0.8333, 0.1667, 0.1719], ["Ga", 0.0, 0.5, 0.2117], ["Ga", 0.1667, 0.8333, 0.2117], ["Ga", 0.0, 0.0, 0.2117], ["Ga", 0.1667, 0.3333, 0.2117], ["Ga", 0.3333, 0.6667, 0.2117], ["Ga", 0.3333, 0.1667, 0.2117], ["Ga", 0.5, 0.5, 0.2117], ["Ga", 0.6667, 0.8333, 0.2117], ["Ga", 0.5, 0.0, 0.2117], ["Ga", 0.6667, 0.3333, 0.2117], ["Ga", 0.8333, 0.6667, 0.2117], ["Ga", 0.8333, 0.1667, 0.2117], ["N", 0.1667, 0.6667, 0.2248], ["N", 0.3333, 1.0, 0.2248], ["N", 0.1667, 0.1667, 0.2248], ["N", 0.3333, 0.5, 0.2248], ["N", 0.5, 0.8333, 0.2248], ["N", 0.5, 0.3333, 0.2248], ["N", 0.6667, 0.6667, 0.2248], ["N", 0.8333, 1.0, 0.2248], ["N", 0.6667, 0.1667, 0.2248], ["N", 0.8333, 0.5, 0.2248], ["N", 0.0, 0.8333, 0.2248], ["N", 1.0, 0.3333, 0.2248], ["H", 0.3333, 1.0, 0.2456], ["H", 0.1667, 0.1667, 0.2456], ["H", 0.3333, 0.5, 0.2456], ["H", 0.5, 0.8333, 0.2456], ["H", 0.6667, 0.6667, 0.2456], ["H", 0.6667, 0.1667, 0.2456], ["H", 0.8333, 0.5, 0.2456], ["H", 0.0, 0.8333, 0.2456], ["H", 1.0, 0.3333, 0.2456], ["N", 0.8823, 0.9195, 0.7183], ["Mg", 0.2356, 0.5667, 0.8507], ["Mg", 0.6362, 0.1187, 0.6903], ["N", 0.8512, 0.8345, 0.9152], ["Mg", 0.0258, 0.6874, 0.8413], ["O", 0.4652, 0.6939, 0.6652], ["N", 0.0068, 0.6609, 0.9171], ["Mg", 0.1415, 0.4063, 0.7822], ["O", 0.9134, 0.1873, 0.8187], ["Mg", 0.6563, 0.0192, 0.6255], ["O", 0.748, 0.2221, 0.8656], ["Mg", 0.5549, 0.9136, 0.7951], ["Mg", 0.1486, 0.5185, 0.6327], ["Mg", 0.0004, 0.3147, 0.946], ["Mg", 0.943, 0.3486, 0.8411], ["Mg", 0.1289, 0.9877, 0.629], ["Mg", 0.4924, 0.6714, 0.6274], ["O", 0.4224, 0.2832, 0.6585], ["N", 0.6836, 0.0024, 0.7604], ["Mg", 0.0326, 0.5377, 0.8891], ["Mg", 0.8202, 0.3292, 0.6297], ["Mg", 0.6992, 0.7352, 0.723], ["Mg", 0.4586, 0.5629, 0.6935], ["O", 0.5528, 0.2145, 0.9119], ["O", 0.2182, 0.0042, 0.9158], ["Mg", 0.9439, 0.3588, 0.7397], ["Mg", 0.0054, 0.6859, 0.6318], ["N", 0.8513, 0.2329, 0.7064], ["Mg", 0.8861, 0.4066, 0.6829], ["Mg", 0.2623, 0.2386, 0.684], ["O", 0.1155, 0.5394, 0.752], ["Mg", 0.5911, 0.3768, 0.6805], ["O", 0.3602, 0.1757, 0.9617], ["O", 0.2212, 0.1195, 0.7179], ["Mg", 0.338, 0.5049, 0.9495], ["O", 0.5844, 0.334, 0.834], ["Mg", 0.0072, 0.1947, 0.6284], ["Mg", 0.2507, 0.6894, 0.7988], ["N", 0.8818, 0.633, 0.8101], ["O", 0.3752, 0.0356, 0.8589], ["Mg", 0.8422, 0.6615, 0.8944], ["O", 0.2088, 0.8566, 0.8118], ["Mg", 0.857, 0.8481, 0.8345], ["O", 0.8606, 0.5244, 0.8673], ["O", 0.5482, 0.5373, 0.8059], ["Mg", 0.6769, 0.6763, 0.9413], ["Mg", 0.935, 0.4988, 0.7917], ["O", 0.5111, 0.5023, 0.9598], ["Mg", 0.2781, 0.5319, 0.7336], ["Mg", 0.6807, 0.4965, 0.6248], ["Mg", 0.5429, 0.6784, 0.8309], ["Mg", 0.0777, 0.6732, 0.7337], ["Mg", 0.7322, 0.5334, 0.8401], ["Mg", 0.5966, 0.2392, 0.795], ["O", 0.9879, 0.0128, 0.6092], ["O", 0.3837, 0.8143, 0.7728], ["Mg", 0.7787, 0.8864, 0.777], ["N", 0.0661, 0.3757, 0.8745], ["O", 0.8327, 0.0023, 0.8691], ["Mg", 0.9769, 0.9651, 0.8863], ["O", 0.6813, 0.3374, 0.961], ["O", 0.6889, 0.865, 0.8159], ["O", 0.9171, 0.5542, 0.7112], ["Mg", 0.6615, 0.1674, 0.9408], ["O", 0.3953, 0.7346, 0.8292], ["N", 0.3295, 0.6742, 0.9588], ["O", 0.0078, 0.9918, 0.9627], ["O", 0.0812, 0.1463, 0.6624], ["Mg", 0.7204, 0.4511, 0.7281], ["Mg", 0.8438, 0.9787, 0.9427], ["N", 0.4452, 0.9527, 0.7078], ["Mg", 0.4958, 0.1664, 0.6296], ["Mg", 0.7048, 0.3595, 0.8881], ["O", 0.6843, 0.679, 0.8597], ["O", 0.6649, 0.8422, 0.6123], ["Mg", 0.2019, 0.0176, 0.8358], ["O", 0.955, 0.9359, 0.7974], ["Mg", 0.8419, 0.6483, 0.6823], ["O", 0.1805, 0.3469, 0.6118], ["O", 0.8259, 0.6618, 0.9634], ["O", 0.8324, 0.1698, 0.6098], ["N", 0.234, 0.2102, 0.8215], ["Mg", 0.7502, 0.0491, 0.8377], ["O", 0.5055, 0.9968, 0.9589], ["Mg", 0.5255, 0.5565, 0.8867], ["O", 0.5385, 0.7055, 0.9115], ["Mg", 0.5093, 0.8174, 0.9438], ["O", 0.1828, 0.7058, 0.8669], ["O", 0.6535, 0.3241, 0.6086], ["O", 0.7783, 0.4676, 0.6576], ["O", 0.5069, 0.5053, 0.612], ["O", 0.6077, 0.0834, 0.816], ["Mg", 0.9666, 0.9632, 0.681], ["O", 0.317, 0.1503, 0.6108], ["N", 0.6461, 0.556, 0.7016], ["N", 0.0944, 0.5071, 0.8148], ["Mg", 0.3807, 0.1084, 0.8941], ["Mg", 0.8501, 0.0771, 0.7313], ["N", 0.4381, 0.1483, 0.7665], ["O", 0.4766, 0.9864, 0.6098], ["Mg", 0.8235, 0.1775, 0.7832], ["O", 0.3775, 0.4789, 0.8574], ["Mg", 0.1451, 0.6584, 0.9481], ["N", 0.9945, 0.4741, 0.9622], ["Mg", 0.0421, 0.1369, 0.8], ["O", 0.8266, 0.6651, 0.6082], ["O", 0.1141, 0.8374, 0.7551], ["N", 0.9589, 0.8186, 0.6558], ["Mg", 0.1812, 0.2662, 0.7359], ["Mg", 0.1794, 0.3041, 0.8534], ["O", 0.3272, 0.6597, 0.6088], ["Mg", 0.3418, 0.3276, 0.626], ["Mg", 0.0603, 0.9559, 0.7347], ["Mg", 0.876, 0.1885, 0.8896], ["Mg", 0.1327, 0.8261, 0.8913], ["Mg", 0.7197, 0.5795, 0.787], ["Mg", 0.4987, 0.8614, 0.7384], ["Mg", 0.855, 0.5158, 0.9474], ["Mg", 0.8382, 0.8321, 0.6249], ["Mg", 0.9907, 0.8168, 0.9434], ["Mg", 0.0416, 0.2851, 0.6844], ["N", 0.1752, 0.3166, 0.9575], ["N", 0.0317, 0.8696, 0.8588], ["Mg", 0.3278, 0.9929, 0.9497], ["Mg", 0.633, 0.1646, 0.745], ["Mg", 0.3083, 0.942, 0.7742], ["N", 0.776, 0.3472, 0.7683], ["O", 0.9894, 0.3608, 0.6536], ["O", 0.6444, 0.1506, 0.6514], ["Mg", 0.3041, 0.8146, 0.6222], ["Mg", 0.3937, 0.1052, 0.7223], ["Mg", 0.1802, 0.145, 0.9482], ["Mg", 0.3633, 0.7843, 0.6799], ["N", 0.311, 0.4118, 0.7641], ["Mg", 0.3296, 0.8552, 0.844], ["N", 0.0049, 0.2183, 0.7615], ["Mg", 0.3407, 0.2575, 0.7798], ["Mg", 0.7048, 0.8311, 0.8899], ["O", 0.595, 0.2596, 0.7113], ["O", 0.1614, 0.8346, 0.9641], ["O", 0.1987, 0.7042, 0.6537], ["O", 0.6752, 0.8361, 0.9625], ["Mg", 0.5328, 0.3477, 0.9416], ["Mg", 0.5698, 0.1611, 0.8474], ["Mg", 0.4302, 0.3778, 0.83], ["N", 0.2405, 0.3977, 0.7013], ["Mg", 0.0258, 0.8113, 0.7914], ["O", 0.4791, 0.6768, 0.7295], ["O", 0.1543, 0.8426, 0.6087], ["N", 0.8285, 0.1473, 0.93], ["Mg", 0.4964, 0.582, 0.766], ["O", 0.9895, 0.5132, 0.6105], ["O", 0.6461, 0.4953, 0.9078], ["O", 0.7013, 0.6959, 0.7618]]}, "definitions": "The barrier for holes is the channel's valence edge less the insulator's, and that for electrons is the insulator's conduction edge less the channel's. By our own rule, the glass's valence edge passes over one filled level for every 20 anions, which in oxides usually puts it 0.2 to 0.7 eV under the highest, and with nitrogen can put it further. Its conduction edge passes over up to as many empty levels that are spread over fewer than ten atoms.", "run_times": ["r²SCAN and HSE06 on the channel's crystal (4 atoms): 11 s on 16 vCPUs (Intel Xeon).", "melt, quench and vibrations of the glass with PET-MAD, 6 runs (140 atoms): 3,152 to 3,461 s each on 4 vCPUs (AMD EPYC).", "r²SCAN relaxation of the glass in the DFT code, 6 runs (140 atoms): 93 to 361 s each on 16 vCPUs (AMD EPYC).", "levels of the glass in the DFT code, once with HSE06 and twice with dielectric-dependent PBE0, 6 runs (140 atoms): 344 to 725 s each on 16 vCPUs (AMD EPYC, Intel Xeon).", "melt and quench of the insulator on the channel with PET-MAD, 10 runs (322 atoms): 1,513 to 9,881 s each on 16 vCPUs (AMD EPYC).", "r²SCAN relaxation of the stack in the DFT code, 10 runs (412 atoms): 320 to 718 s each on 16 vCPUs (AMD EPYC, Intel Xeon)."]}